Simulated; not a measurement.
{"material": "amorphous Al₂Zr₂O₇ on Si", "family": "amorphous insulators on silicon, germanium and other cubic channels", "design": {"channel": "Si", "host": "Al", "guest": "Zr", "share": 0.5, "nitrogen": 0}, "what": "one periodic stack of amorphous Al₂Zr₂O₇ and Si(001), with two interfaces", "formula": "Al22Zr22O93Si88", "method": "A stack is periodic, with two abrupt interfaces on Si(001), and has no native oxide, interlayer, hydrogen or fixed charge. The insulator has just enough extra anions to take the electrons of the faces' cut bonds. The insulator was melted and quenched between the faces by the learned potential PET-MAD, with every mass set to 25 u, under restraints that keep the channel whole, its back bonds free of anions, the anions apart and the film unpolarised. Then r²SCAN relaxed it for up to about eight steps at one k-point, with the channel's inner planes held, and lined up the two sides by the potentials at their atoms. The insulator's edges are medians over 6 cells of the glass alone, which PET-MAD quenched and r²SCAN relaxed. They are from PBE0 with 1/ε∞ of exact exchange, in one snapshot of PET-MAD's zero-point and 300 K vibrations. The channel's edges are HSE06's at r²SCAN's lattice, with the valence edge raised as spin–orbit coupling raises r²SCAN's. The code is our DFT code, but for the channel's lattice and spin–orbit shift and the glass's ε∞, which are VASP's.", "check_against_measurements": {"summary": "This method failed its check, against internal photoemission from one group on 12 channels and photoemission from seven groups on silicon. Between channels, a change in the insulator's conduction edge over the channel's valence edge was 0.68 eV off (root mean square), where 0.5 was allowed and predicting no change gives 0.70. A change of insulator was 0.69 eV off for electrons, against 0.64, and 0.87 for holes, against 0.92. Without silica, both were about twice as far off as predicting no change. Against internal photoemission, the conduction edges of insulators other than silica lay 0.5 eV too low on silicon, on average, and 0.5 eV too high on germanium. Barriers for holes were 0.7 eV too high on average, and Al₂O₃'s and HfO₂'s on silicon 0.9 to 2.3 eV too high. Nine of the alloy channels weren't compared, SiGe among them. The channel's gap, which the barrier for electrons subtracts, is unchecked, as are the density, the permittivity and the bonds.", "properties": {}}, "caveats": ["The potential feels no long-range field, and it sets where the ions near the interface end up, and so the interface's dipole. Melting eight pairs again in r²SCAN moved their mean barriers by up to 0.7 eV, and the standard errors leave that out.", "A stack has a gap if r²SCAN gives it over 0.3 eV at its one k-point. The others are averaged in, and the mean is unsound if they are the majority.", "By our own rule, a cell is partly crystallised if its cations' strongest Bragg peak is over half a perfect crystal's. Glassy ones have 0.15 to 0.4 of it, and some lie between.", "The hybrid's gaps of these glasses can miss those of real films by about 2 eV either way. Silica's is 9.9 eV against a measured 8.9 (Afanas'ev and Stesmans, 2000)."], "against_photoemission": "This very pair wasn't compared. In the check's Al₂O₃ on Si, the insulator's conduction edge over the channel's valence edge is 1.37 eV below the median of 4 series of measurements (whose values span 0.6 eV), and the barrier for holes is 1.87 eV above the median of 6 series of measurements (whose values span 1.0 eV). In the check's Al₂Hf₂O₇ on Si, the insulator's conduction edge over the channel's valence edge is 0.76 eV below one group's measured value, and the barrier for holes is 1.77 eV above one group's measured value. In the check's AlLaO₃ on Si, the insulator's conduction edge over the channel's valence edge is within 0.1 eV of one group's measured value, and the barrier for holes is 0.36 eV above what follows from that group's gap of the insulator. In the check's ZrO₂ on Si, the insulator's conduction edge over the channel's valence edge is 0.57 eV below the median of 3 series of measurements (whose values span 1.0 eV), and the barrier for holes is 0.30 eV above the median of 3 series of measurements (whose values span 0.6 eV). This design may miss by another amount.", "this_stack": {"electron_barrier_ev": 1.429, "hole_barrier_ev": 3.788, "r2scan_gap_at_one_k_point_ev": 1.28}, "mean_of_all_stacks": {"electron_barrier_ev": 1.27, "hole_barrier_ev": 3.947, "percent_with_a_gap": 100.0}, "partly_crystallised": false, "strongest_bragg_peak_of_the_cations": 0.21, "mean_atom_of_the_channel_faces": {"bonds_to_insulator_anions": 2.0, "bonds_to_insulator_cations": 0.0, "bonds_along_the_face": 0.0, "share_with_under_four_bonds": 0.0}, "largest_force_left_ev_angstrom": 0.064, "quench_ps": 13.8, "structure_from_learned_potential": {"lattice_angstrom": [[10.88, 0.0, 0.0], [0.0, 10.88, 0.0], [0.0, 0.0, 31.785]], "sites_fractional": [["Si", 0.9693, 0.9718, 0.4256], ["Si", 0.2849, 0.2755, 0.4285], ["Si", 0.9726, 0.464, 0.4309], ["Si", 0.2607, 0.7757, 0.4261], ["Si", 0.4733, 0.9798, 0.4278], ["Si", 0.759, 0.2667, 0.422], ["Si", 0.49, 0.4881, 0.4298], ["Si", 0.7726, 0.7496, 0.4313], ["Si", 0.1251, 0.3695, 0.3886], ["Si", 0.3785, 0.1273, 0.3842], ["Si", 0.1215, 0.8783, 0.3829], ["Si", 0.3721, 0.625, 0.3881], ["Si", 0.6244, 0.3843, 0.3826], ["Si", 0.8729, 0.123, 0.384], ["Si", 0.6249, 0.8661, 0.3902], ["Si", 0.8795, 0.6163, 0.3865], ["Si", 0.0033, 0.2473, 0.3431], ["Si", 0.2495, 0.0044, 0.3419], ["Si", 0.9988, 0.7462, 0.3425], ["Si", 0.2467, 0.4997, 0.3444], ["Si", 0.503, 0.2518, 0.3417], ["Si", 0.7444, 0.9949, 0.3438], ["Si", 0.4989, 0.7484, 0.3443], ["Si", 0.7519, 0.504, 0.3412], ["Si", 0.125, 0.125, 0.2995], ["Si", 0.375, 0.375, 0.2995], ["Si", 0.125, 0.625, 0.2995], ["Si", 0.375, 0.875, 0.2995], ["Si", 0.625, 0.125, 0.2995], ["Si", 0.875, 0.375, 0.2995], ["Si", 0.625, 0.625, 0.2995], ["Si", 0.875, 0.875, 0.2995], ["Si", 0.0, 0.0, 0.2567], ["Si", 0.25, 0.25, 0.2567], ["Si", 0.0, 0.5, 0.2567], ["Si", 0.25, 0.75, 0.2567], ["Si", 0.5, 0.0, 0.2567], ["Si", 0.75, 0.25, 0.2567], ["Si", 0.5, 0.5, 0.2567], ["Si", 0.75, 0.75, 0.2567], ["Si", 0.125, 0.375, 0.2139], ["Si", 0.375, 0.125, 0.2139], ["Si", 0.125, 0.875, 0.2139], ["Si", 0.375, 0.625, 0.2139], ["Si", 0.625, 0.375, 0.2139], ["Si", 0.875, 0.125, 0.2139], ["Si", 0.625, 0.875, 0.2139], ["Si", 0.875, 0.625, 0.2139], ["Si", 0.0, 0.25, 0.1711], ["Si", 0.25, 0.0, 0.1711], ["Si", 0.0, 0.75, 0.1711], ["Si", 0.25, 0.5, 0.1711], ["Si", 0.5, 0.25, 0.1711], ["Si", 0.75, 0.0, 0.1711], ["Si", 0.5, 0.75, 0.1711], ["Si", 0.75, 0.5, 0.1711], ["Si", 0.125, 0.125, 0.1284], ["Si", 0.375, 0.375, 0.1284], ["Si", 0.125, 0.625, 0.1284], ["Si", 0.375, 0.875, 0.1284], ["Si", 0.625, 0.125, 0.1284], ["Si", 0.875, 0.375, 0.1284], ["Si", 0.625, 0.625, 0.1284], ["Si", 0.875, 0.875, 0.1284], ["Si", 0.0032, 0.9972, 0.0851], ["Si", 0.2542, 0.249, 0.0841], ["Si", 0.9996, 0.5032, 0.086], ["Si", 0.2533, 0.7441, 0.0846], ["Si", 0.5058, 0.9997, 0.0838], ["Si", 0.753, 0.2492, 0.0882], ["Si", 0.5003, 0.5008, 0.0841], ["Si", 0.7505, 0.7538, 0.0826], ["Si", 0.1304, 0.3833, 0.0444], ["Si", 0.3881, 0.1307, 0.0403], ["Si", 0.1284, 0.8711, 0.042], ["Si", 0.3808, 0.6257, 0.0384], ["Si", 0.6346, 0.3741, 0.0456], ["Si", 0.8832, 0.1341, 0.0457], ["Si", 0.6355, 0.8846, 0.0366], ["Si", 0.879, 0.6275, 0.0407], ["Si", 0.987, 0.2792, 0.0035], ["Si", 0.2769, 0.9815, 0.0032], ["Si", 0.0249, 0.7252, 0.9963], ["Si", 0.232, 0.5161, 0.9968], ["Si", 0.5382, 0.2412, 0.9984], ["Si", 0.7538, 0.0423, 0.9969], ["Si", 0.4837, 0.7779, 0.9962], ["Si", 0.7721, 0.4783, 0.0016], ["O", 0.3608, 0.0162, 0.8843], ["O", 0.8091, 0.1509, 0.5196], ["O", 0.0214, 0.8706, 0.6478], ["O", 0.4716, 0.0959, 0.7483], ["Al", 0.1658, 0.4791, 0.8219], ["O", 0.1653, 0.7895, 0.5683], ["Zr", 0.3317, 0.7764, 0.5989], ["O", 0.1531, 0.8872, 0.8938], ["O", 0.0234, 0.0837, 0.8894], ["O", 0.1344, 0.6282, 0.9859], ["Al", 0.6214, 0.8079, 0.683], ["O", 0.6589, 0.6711, 0.7114], ["O", 0.9655, 0.8366, 0.7331], ["O", 0.2666, 0.9929, 0.5212], ["Al", 0.6014, 0.0889, 0.7813], ["Zr", 0.8181, 0.1073, 0.8927], ["Zr", 0.0694, 0.1751, 0.7175], ["O", 0.4555, 0.4045, 0.5696], ["Zr", 0.9782, 0.7797, 0.5917], ["O", 0.7043, 0.2807, 0.5894], ["O", 0.8552, 0.0281, 0.957], ["O", 0.6433, 0.1384, 0.9818], ["Al", 0.6238, 0.3257, 0.6896], ["O", 0.4925, 0.8817, 0.7016], ["O", 0.5372, 0.7136, 0.8567], ["Al", 0.8979, 0.8364, 0.6839], ["O", 0.6658, 0.4711, 0.8685], ["Al", 0.388, 0.3922, 0.9242], ["O", 0.7073, 0.5275, 0.9599], ["O", 0.8625, 0.363, 0.4417], ["O", 0.9554, 0.332, 0.554], ["O", 0.6469, 0.6318, 0.5597], ["Al", 0.9216, 0.6865, 0.9034], ["O", 0.3407, 0.6055, 0.6138], ["O", 0.7429, 0.076, 0.7533], ["O", 0.5305, 0.3508, 0.6441], ["O", 0.4506, 0.8318, 0.5572], ["O", 0.1139, 0.7599, 0.7823], ["O", 0.9959, 0.7196, 0.854], ["O", 0.3487, 0.1634, 0.5789], ["O", 0.6019, 0.7678, 0.6291], ["Al", 0.8053, 0.2943, 0.5446], ["Zr", 0.3809, 0.0149, 0.7035], ["O", 0.019, 0.0628, 0.769], ["O", 0.2695, 0.612, 0.8386], ["Zr", 0.0178, 0.3761, 0.9114], ["O", 0.1463, 0.1163, 0.6498], ["O", 0.7172, 0.4374, 0.7105], ["O", 0.1888, 0.9698, 0.7171], ["O", 0.264, 0.4039, 0.7876], ["Al", 0.7782, 0.5754, 0.6868], ["O", 0.6137, 0.0111, 0.6051], ["Al", 0.7298, 0.6787, 0.6115], ["O", 0.1938, 0.034, 0.9644], ["O", 0.1891, 0.9432, 0.8126], ["O", 0.997, 0.3257, 0.7353], ["O", 0.3763, 0.8806, 0.9858], ["Zr", 0.5509, 0.1773, 0.6052], ["Zr", 0.2081, 0.0644, 0.859], ["O", 0.9715, 0.5448, 0.9193], ["O", 0.4876, 0.3423, 0.7217], ["O", 0.0053, 0.0062, 0.4758], ["O", 0.2901, 0.9027, 0.644], ["Zr", 0.6861, 0.8288, 0.8421], ["Zr", 0.7249, 0.3264, 0.8437], ["Al", 0.3207, 0.4548, 0.595], ["Al", 0.2672, 0.1878, 0.6245], ["Al", 0.672, 0.5734, 0.5058], ["O", 0.7151, 0.9498, 0.5141], ["O", 0.5004, 0.0402, 0.4748], ["O", 0.8695, 0.8645, 0.4392], ["Al", 0.3855, 0.306, 0.6799], ["O", 0.5481, 0.5379, 0.4729], ["O", 0.2728, 0.2293, 0.7187], ["O", 0.3661, 0.878, 0.4378], ["O", 0.5646, 0.2343, 0.808], ["O", 0.2576, 0.4449, 0.9527], ["Al", 0.6505, 0.1009, 0.4984], ["O", 0.183, 0.7569, 0.4701], ["O", 0.7415, 0.6791, 0.7997], ["O", 0.828, 0.1429, 0.829], ["O", 0.4064, 0.1474, 0.6564], ["O", 0.7498, 0.6844, 0.4764], ["O", 0.7562, 0.9441, 0.884], ["Al", 0.8664, 0.0393, 0.7898], ["Al", 0.9279, 0.4449, 0.7624], ["Al", 0.1482, 0.9583, 0.6613], ["O", 0.5043, 0.5229, 0.7971], ["O", 0.9782, 0.7833, 0.949], ["O", 0.9719, 0.6119, 0.5727], ["Zr", 0.6249, 0.8714, 0.5672], ["O", 0.9281, 0.0957, 0.69], ["Zr", 0.6192, 0.4496, 0.587], ["O", 0.2625, 0.2171, 0.4751], ["O", 0.7663, 0.7077, 0.8915], ["O", 0.535, 0.7224, 0.9533], ["O", 0.2818, 0.347, 0.6377], ["Zr", 0.1675, 0.7722, 0.8439], ["O", 0.2061, 0.4482, 0.5579], ["O", 0.6685, 0.1772, 0.6753], ["O", 0.7242, 0.4308, 0.5283], ["O", 0.0426, 0.2411, 0.958], ["O", 0.7212, 0.5315, 0.6341], ["O", 0.8649, 0.305, 0.8873], ["O", 0.8814, 0.5829, 0.7342], ["Zr", 0.1363, 0.8843, 0.5116], ["O", 0.7856, 0.4146, 0.7895], ["Zr", 0.3727, 0.1364, 0.5165], ["O", 0.585, 0.9794, 0.8209], ["Zr", 0.0436, 0.4761, 0.5379], ["O", 0.8794, 0.3782, 0.9881], ["Al", 0.7705, 0.0732, 0.6975], ["O", 0.3873, 0.3812, 0.439], ["O", 0.8549, 0.7004, 0.6553], ["O", 0.4861, 0.3272, 0.962], ["Zr", 0.929, 0.7108, 0.784], ["Zr", 0.6186, 0.6057, 0.9118], ["O", 0.1292, 0.3825, 0.8638], ["O", 0.6488, 0.1893, 0.8867], ["O", 0.0244, 0.5276, 0.7971], ["O", 0.4453, 0.5199, 0.8955], ["Al", 0.0994, 0.915, 0.7619], ["Al", 0.8742, 0.004, 0.5142], ["O", 0.9743, 0.9167, 0.5463], ["Zr", 0.478, 0.1436, 0.8642], ["O", 0.0266, 0.5092, 0.4755], ["Al", 0.4373, 0.5868, 0.8439], ["O", 0.3787, 0.2725, 0.8881], ["O", 0.7978, 0.8035, 0.5835], ["O", 0.3227, 0.1566, 0.818], ["O", 0.6744, 0.1922, 0.4543], ["O", 0.5519, 0.1601, 0.5383], ["Zr", 0.0445, 0.9712, 0.9384], ["O", 0.8521, 0.8834, 0.8051], ["Zr", 0.6584, 0.5481, 0.7665], ["Zr", 0.38, 0.28, 0.774], ["O", 0.7528, 0.9124, 0.685]]}, "structure_after_r2scan": {"lattice_angstrom": [[10.88, 0.0, 0.0], [0.0, 10.88, 0.0], [0.0, 0.0, 31.785]], "sites_fractional": [["Si", 0.9705, 0.976, 0.4262], ["Si", 0.2813, 0.2746, 0.4281], ["Si", 0.9676, 0.4639, 0.4318], ["Si", 0.258, 0.7729, 0.4252], ["Si", 0.4665, 0.9792, 0.4267], ["Si", 0.755, 0.2642, 0.4227], ["Si", 0.4872, 0.4841, 0.4297], ["Si", 0.7691, 0.7571, 0.434], ["Si", 0.1217, 0.3711, 0.3893], ["Si", 0.3749, 0.1278, 0.3836], ["Si", 0.1176, 0.8758, 0.383], ["Si", 0.3713, 0.623, 0.3882], ["Si", 0.6225, 0.3824, 0.3829], ["Si", 0.8717, 0.1235, 0.3842], ["Si", 0.6226, 0.8676, 0.3909], ["Si", 0.8774, 0.6221, 0.3887], ["Si", 0.0026, 0.2476, 0.3429], ["Si", 0.2471, 0.0029, 0.3417], ["Si", 0.9965, 0.7447, 0.3421], ["Si", 0.2458, 0.4986, 0.3443], ["Si", 0.502, 0.251, 0.3413], ["Si", 0.7445, 0.9939, 0.3438], ["Si", 0.4983, 0.7475, 0.3443], ["Si", 0.7513, 0.5049, 0.3422], ["Si", 0.125, 0.125, 0.2995], ["Si", 0.375, 0.375, 0.2995], ["Si", 0.125, 0.625, 0.2995], ["Si", 0.375, 0.875, 0.2995], ["Si", 0.625, 0.125, 0.2995], ["Si", 0.875, 0.375, 0.2995], ["Si", 0.625, 0.625, 0.2995], ["Si", 0.875, 0.875, 0.2995], ["Si", 0.0, 0.0, 0.2567], ["Si", 0.25, 0.25, 0.2567], ["Si", 0.0, 0.5, 0.2567], ["Si", 0.25, 0.75, 0.2567], ["Si", 0.5, 0.0, 0.2567], ["Si", 0.75, 0.25, 0.2567], ["Si", 0.5, 0.5, 0.2567], ["Si", 0.75, 0.75, 0.2567], ["Si", 0.125, 0.375, 0.2139], ["Si", 0.375, 0.125, 0.2139], ["Si", 0.125, 0.875, 0.2139], ["Si", 0.375, 0.625, 0.2139], ["Si", 0.625, 0.375, 0.2139], ["Si", 0.875, 0.125, 0.2139], ["Si", 0.625, 0.875, 0.2139], ["Si", 0.875, 0.625, 0.2139], ["Si", 0.0, 0.25, 0.1711], ["Si", 0.25, 0.0, 0.1711], ["Si", 0.0, 0.75, 0.1711], ["Si", 0.25, 0.5, 0.1711], ["Si", 0.5, 0.25, 0.1711], ["Si", 0.75, 0.0, 0.1711], ["Si", 0.5, 0.75, 0.1711], ["Si", 0.75, 0.5, 0.1711], ["Si", 0.125, 0.125, 0.1284], ["Si", 0.375, 0.375, 0.1284], ["Si", 0.125, 0.625, 0.1284], ["Si", 0.375, 0.875, 0.1284], ["Si", 0.625, 0.125, 0.1284], ["Si", 0.875, 0.375, 0.1284], ["Si", 0.625, 0.625, 0.1284], ["Si", 0.875, 0.875, 0.1284], ["Si", 0.0024, 0.997, 0.0853], ["Si", 0.2538, 0.2484, 0.0843], ["Si", 0.9992, 0.5024, 0.0863], ["Si", 0.2514, 0.7441, 0.0844], ["Si", 0.5047, 0.9993, 0.0836], ["Si", 0.7516, 0.2501, 0.0884], ["Si", 0.4991, 0.5008, 0.0844], ["Si", 0.7495, 0.7534, 0.0828], ["Si", 0.1273, 0.3801, 0.0446], ["Si", 0.3841, 0.1285, 0.0399], ["Si", 0.1242, 0.8701, 0.0414], ["Si", 0.3767, 0.6228, 0.0385], ["Si", 0.6311, 0.3729, 0.0456], ["Si", 0.8797, 0.1313, 0.0463], ["Si", 0.6315, 0.8803, 0.0364], ["Si", 0.8754, 0.6246, 0.0411], ["Si", 0.9828, 0.2756, 0.0044], ["Si", 0.2741, 0.9783, 0.0025], ["Si", 0.0206, 0.7206, 0.9967], ["Si", 0.2267, 0.5133, 0.9974], ["Si", 0.5351, 0.2386, 0.999], ["Si", 0.7482, 0.0388, 0.9987], ["Si", 0.4787, 0.7729, 0.9965], ["Si", 0.7695, 0.4751, 0.0018], ["O", 0.3537, 0.9988, 0.8818], ["O", 0.8014, 0.1301, 0.5186], ["O", 0.0058, 0.8621, 0.6462], ["O", 0.4547, 0.0832, 0.7484], ["Al", 0.1532, 0.4721, 0.8226], ["O", 0.1539, 0.7852, 0.5672], ["Zr", 0.3171, 0.7687, 0.5994], ["O", 0.143, 0.8804, 0.8949], ["O", 0.0112, 0.0739, 0.8911], ["O", 0.1305, 0.6253, 0.9848], ["Al", 0.6081, 0.7953, 0.6827], ["O", 0.6435, 0.6599, 0.7125], ["O", 0.9529, 0.8262, 0.7326], ["O", 0.2613, 0.9873, 0.5238], ["Al", 0.5856, 0.0777, 0.7809], ["Zr", 0.8074, 0.0963, 0.8942], ["Zr", 0.0542, 0.1651, 0.7169], ["O", 0.4448, 0.4144, 0.5703], ["Zr", 0.9679, 0.7724, 0.5885], ["O", 0.6939, 0.2672, 0.588], ["O", 0.8466, 0.0209, 0.958], ["O", 0.6406, 0.1364, 0.9824], ["Al", 0.6107, 0.3147, 0.6892], ["O", 0.4786, 0.8714, 0.7003], ["O", 0.5251, 0.7023, 0.8567], ["Al", 0.885, 0.8263, 0.6832], ["O", 0.6585, 0.462, 0.8682], ["Al", 0.3779, 0.3788, 0.9249], ["O", 0.7021, 0.5215, 0.9599], ["O", 0.8577, 0.3621, 0.4424], ["O", 0.9454, 0.3168, 0.5544], ["O", 0.6473, 0.6228, 0.5596], ["Al", 0.9087, 0.6805, 0.9045], ["O", 0.3174, 0.6007, 0.617], ["O", 0.728, 0.0658, 0.7534], ["O", 0.5196, 0.3381, 0.6433], ["O", 0.4396, 0.8104, 0.5573], ["O", 0.1004, 0.7547, 0.7834], ["O", 0.9835, 0.7123, 0.8549], ["O", 0.3405, 0.1645, 0.5788], ["O", 0.5921, 0.7523, 0.6294], ["Al", 0.7965, 0.2764, 0.5432], ["Zr", 0.3659, 0.0033, 0.7024], ["O", 0.0016, 0.0544, 0.7683], ["O", 0.2562, 0.6048, 0.8389], ["Zr", 0.004, 0.3698, 0.913], ["O", 0.1325, 0.1097, 0.6492], ["O", 0.7024, 0.4266, 0.711], ["O", 0.172, 0.9626, 0.7168], ["O", 0.2519, 0.3947, 0.789], ["Al", 0.7635, 0.5645, 0.6876], ["O", 0.5893, 0.9964, 0.6045], ["Al", 0.7246, 0.6679, 0.6119], ["O", 0.1925, 0.0304, 0.9629], ["O", 0.1685, 0.9403, 0.8141], ["O", 0.9829, 0.316, 0.7352], ["O", 0.374, 0.8779, 0.9853], ["Zr", 0.5384, 0.1662, 0.6047], ["Zr", 0.1981, 0.0578, 0.8613], ["O", 0.957, 0.5385, 0.9205], ["O", 0.4744, 0.3298, 0.7214], ["O", 0.0147, 0.0112, 0.4751], ["O", 0.2743, 0.8973, 0.644], ["Zr", 0.6733, 0.8183, 0.8427], ["Zr", 0.7149, 0.3147, 0.8445], ["Al", 0.307, 0.4512, 0.5963], ["Al", 0.2538, 0.1812, 0.6237], ["Al", 0.6715, 0.5655, 0.5056], ["O", 0.6933, 0.9371, 0.5136], ["O", 0.4907, 0.0406, 0.4738], ["O", 0.8574, 0.8826, 0.4485], ["Al", 0.3717, 0.2948, 0.68], ["O", 0.5481, 0.5329, 0.4726], ["O", 0.2581, 0.2211, 0.7192], ["O", 0.3607, 0.8771, 0.4381], ["O", 0.551, 0.2225, 0.8081], ["O", 0.2528, 0.439, 0.954], ["Al", 0.6393, 0.0938, 0.4983], ["O", 0.1814, 0.7505, 0.4694], ["O", 0.7305, 0.6681, 0.8005], ["O", 0.816, 0.1329, 0.8298], ["O", 0.3908, 0.1379, 0.6564], ["O", 0.7471, 0.683, 0.4777], ["O", 0.741, 0.9358, 0.8844], ["Al", 0.8511, 0.0302, 0.7902], ["Al", 0.9152, 0.4349, 0.7628], ["Al", 0.131, 0.9513, 0.6606], ["O", 0.4914, 0.5132, 0.7973], ["O", 0.9688, 0.7774, 0.9498], ["O", 0.9501, 0.6016, 0.5743], ["Zr", 0.6125, 0.8563, 0.5667], ["O", 0.9136, 0.0847, 0.6892], ["Zr", 0.6129, 0.4393, 0.5862], ["O", 0.2535, 0.2129, 0.4742], ["O", 0.7532, 0.6999, 0.8921], ["O", 0.5257, 0.7129, 0.9533], ["O", 0.27, 0.3398, 0.6383], ["Zr", 0.1542, 0.767, 0.845], ["O", 0.1891, 0.4414, 0.5605], ["O", 0.6549, 0.1655, 0.6751], ["O", 0.721, 0.4201, 0.528], ["O", 0.0368, 0.235, 0.9587], ["O", 0.7099, 0.5195, 0.6344], ["O", 0.8533, 0.2945, 0.8884], ["O", 0.867, 0.5725, 0.7351], ["Zr", 0.1313, 0.8795, 0.5092], ["O", 0.774, 0.4033, 0.7899], ["Zr", 0.362, 0.1321, 0.5156], ["O", 0.5725, 0.9686, 0.8206], ["Zr", 0.0271, 0.4661, 0.5395], ["O", 0.8769, 0.3752, 0.9878], ["Al", 0.7562, 0.0615, 0.6975], ["O", 0.3847, 0.3779, 0.4405], ["O", 0.8402, 0.688, 0.6574], ["O", 0.4836, 0.3229, 0.9619], ["Zr", 0.9169, 0.702, 0.7839], ["Zr", 0.6076, 0.5944, 0.9124], ["O", 0.1147, 0.378, 0.8651], ["O", 0.6369, 0.1792, 0.8872], ["O", 0.0125, 0.5192, 0.7971], ["O", 0.435, 0.504, 0.8944], ["Al", 0.0842, 0.9084, 0.7624], ["Al", 0.8578, 0.978, 0.5058], ["O", 0.9573, 0.8886, 0.538], ["Zr", 0.4677, 0.1312, 0.8644], ["O", 0.0178, 0.5056, 0.4777], ["Al", 0.4237, 0.5768, 0.8442], ["O", 0.362, 0.2511, 0.8918], ["O", 0.7873, 0.8011, 0.5863], ["O", 0.3085, 0.1502, 0.8189], ["O", 0.6704, 0.1916, 0.4558], ["O", 0.5411, 0.1554, 0.5382], ["Zr", 0.0386, 0.9643, 0.9407], ["O", 0.8388, 0.874, 0.8053], ["Zr", 0.6463, 0.5376, 0.7675], ["Zr", 0.3652, 0.2692, 0.7741], ["O", 0.7389, 0.9008, 0.6853]]}, "definitions": "The barrier for holes is the channel's valence edge less the insulator's, and that for electrons is the insulator's conduction edge less the channel's. By our own rule, the glass's valence edge passes over one filled level for every 20 anions, which in oxides usually puts it 0.2 to 0.7 eV under the highest, and with nitrogen can put it further. Its conduction edge passes over up to as many empty levels that are spread over fewer than ten atoms.", "run_times": ["r²SCAN and HSE06 on the channel's crystal in our DFT code (8 atoms): 26 s on 16 vCPUs (Intel Xeon).", "melt, quench and vibrations of the glass with PET-MAD, 6 runs (110 atoms): 1,083 to 4,447 s each on 4 vCPUs (AMD EPYC, Intel Xeon).", "r²SCAN relaxation of the glass in our DFT code, 6 runs (110 atoms): 102 to 348 s each on 16 vCPUs (AMD EPYC, Intel Xeon).", "levels of the glass in our DFT code, once with HSE06 and twice with dielectric-dependent PBE0, 6 runs (110 atoms): 188 to 1,112 s each on 16 vCPUs (AMD EPYC, Intel Xeon).", "melt and quench of the insulator on the channel with PET-MAD, 10 runs (225 atoms): 626 to 2,172 s each on 16 vCPUs (AMD EPYC, Intel Xeon).", "r²SCAN relaxation of the stack in our DFT code, 10 runs (225 atoms): 92 to 371 s each on 16 vCPUs (AMD EPYC, Intel Xeon)."]}